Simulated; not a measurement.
{"formula": "Cu2PdAlSe4", "space_group": "I-42m", "property": "plasma frequency and Fermi velocity", "method": {"name": "r²SCAN", "program": "The DFT code and BoltzTraP2 26.3.1", "known_error": "In our tests on 28 metals, its plasma frequencies missed the measured ones by 13% in the median and were mostly too high, most of all in the magnets Fe and FeSn, at 1.7 and 2.6 times the measured."}, "notes": ["BoltzTraP2 interpolated the bands from 114 irreducible k-points. The sums over the Fermi surface are at 300 K, without spin–orbit coupling. The plasma frequency is Drude's, unscreened. All electrons are taken to have one mean free path λ, which isn't calculated. Correlations that make electrons heavier are left out."], "values": {"plasma_frequency_eV": 2.99, "rms_fermi_velocity_1e5_m_per_s": 3.64, "resistivity_times_mean_free_path_1e-16_ohm_m2": 22.0, "lowest_plasma_frequency_eV": 2.86, "highest_plasma_frequency_eV": 3.06, "resistivity_times_mean_free_path_along_best_axis_1e-16_ohm_m2": 20.9, "resistivity_times_mean_free_path_along_worst_axis_1e-16_ohm_m2": 24.7}, "structure": {"cell": {"a": 5.605, "c": 10.981}, "sites": [["Cu", "4d", 0, 0.5, 0.25], ["Pd", "2a", 0, 0, 0], ["Al", "2b", 0, 0, 0.5], ["Se", "8i", 0.2437, 0.2437, 0.3703]], "relaxed_in": "r²SCAN", "starting_structure": "a calculated one from the Alexandria database"}, "ground_state": {"method": "r²SCAN", "program": "dft", "energy_above_hull_meV_per_atom": 109, "magnetic_order": "none"}, "notes_on_the_results": {"notes": ["The plasma frequency is 3.06 eV in the ab plane and 2.86 along c, with a root mean square of 2.99. On their own k-mesh, these sums have 0.56 states per eV and atom at the Fermi level.", "The resistivity times λ is 20.9 × 10⁻¹⁶ Ω m² in the ab plane and 24.7 along c, with a harmonic mean of 22.0."]}, "run_times": {"this_property": ["r²SCAN single point with band energies, 2 runs (8 atoms, 245 k-points): 26 s (bands at 50 k-points) and 39 s (bands at 114 k-points) on 4 vCPUs (Intel Xeon).", "r²SCAN single point with band energies (8 atoms, 245 k-points, bands at 320 k-points): 34 s on 16 vCPUs (Intel Xeon).", "BoltzTraP2, band interpolation and Boltzmann transport, 2 runs (8 atoms, 5 bands): 3 s (50 irreducible k-points) and 5 s (114 irreducible k-points) on 4 vCPUs (Intel Xeon).", "Together these used 14 vCPU-minutes."]}}